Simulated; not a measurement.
{"formula": "YbUTe4", "space_group": "Imm2", "property": "orbital make-up of the electronic states", "method": {"name": "r²SCAN+rVV10, with Löwdin's projections of the states", "program": "our DFT code", "known_error": "In our tests on 61 crystals, our DFT code and VASP agreed within 0.05 eV on a centre and 1 point on a share nine times in ten, but another choice of orbitals often changes a share by 10 to 60% of itself, and typically moves a centre by 0.1 eV, or by 0.3 for an early metal's d and 0.7 for a metal's p."}, "notes": ["Our DFT code projects the states on free atoms' orbitals, made orthogonal by Löwdin's method, and our own script averages over energy, so counts and shares are approximate.", "A shell's centre is the mean energy of the middle 80% of its filled states, over all its element's atoms, and its marks are the means around their 10% and 90% points. Its count includes its share of the bonds, so a formally empty shell has one too.", "Energies are from the Fermi level, and states are counted down to −12 eV, or −17 for Yb 5d, U 6d, Te 5s and Te 5p. A shell may have gaps between its marks, so its centre is a mean and needn't be a level. Weight in a distant band can pull a mark far out, and the centre too.", "In reality the 5f states of U are much changed by spin–orbit coupling and by correlation, which are left out, so their figures are only a rough guide.", "Densities of states are of both spins, and are converged to about 5%, except beside narrow peaks and in dips. Those at the Fermi level are averaged over about 0.1 eV, so beside a steep edge they take in its tail.", "The rest of the states lies in shells that aren't named, such as most elements' outer s, or in no orbital, as between the atoms. Most metals' empty p shells aren't projected on, so their neighbours' counts and shares take in part of that weight.", "The d shells of Yb and U are wide enough to take in part of the neighbours' states, so their weight in the filled states and at the Fermi level can be too high.", "These states are calculated without spin–orbit coupling, which would split Te 5p and Yb 4f.", "The remaining notes are on the crystal's structure and ground state.", "r²SCAN binds trivalent Yb too weakly, by about 0.6 eV for each Yb atom beyond its usual error, and divalent YbCl₂ by 0.4, in our tests against measurement. It also puts Yb's filled 4f levels too high, which narrows the gap of a compound of divalent Yb or closes it.", "A partly filled 5f shell has several states in r²SCAN, and a calculation can end in one that is up to 0.1 eV per atom above the lowest, with another gap and another ranking of the magnetic orders. In our tests, r²SCAN's volumes for metals with moments on uranium ran from 4% too small to 7% too large.", "DFT can miss strong correlation in the 5f bands of uranium, so the real states at the Fermi level may be quite different.", "r²SCAN+rVV10 can give a metal moments that are too large, or that the real one lacks, and can choose the wrong order."], "caution": "The crystal's structure or ground state is in some doubt; see the notes after the results.", "values": {"filled_shells": {"Yb 5d": {"electrons_per_atom": 1.9, "centre_eV": null, "lower_mark_eV": null, "upper_mark_eV": -0.8}, "Yb 4f": {"electrons_per_atom": 13.5, "centre_eV": -0.87, "lower_mark_eV": -1.3, "upper_mark_eV": -0.4}, "U 6d": {"electrons_per_atom": 2.6, "centre_eV": null, "lower_mark_eV": null, "upper_mark_eV": -1.0}, "U 5f": {"electrons_per_atom": 2.9, "centre_eV": -0.75, "lower_mark_eV": -2.0, "upper_mark_eV": -0.3}, "Te 5s": {"electrons_per_atom": 1.7, "centre_eV": -10.75, "lower_mark_eV": -12.3, "upper_mark_eV": -8.2}, "Te 5p": {"electrons_per_atom": 4.2, "centre_eV": -2.38, "lower_mark_eV": -4.4, "upper_mark_eV": -0.7}}, "states_at_the_fermi_level_per_eV_per_atom": 0.88, "mean_states_per_eV_per_atom_in_ranges_from_the_fermi_level": {"−1.5 to 0 eV": 2.32, "−0.3 to 0 eV": 0.69, "0 to 0.3 eV": 0.39, "0 to 1.5 eV": 0.62}, "shares_at_the_fermi_level_percent": {"Yb 4f": 76, "Te 5p": 12, "U 5f": 8, "Yb 5d": 1, "U 6d": 1, "Te 5s": 1, "the rest": 1}, "states_at_the_fermi_level_per_eV_per_atom_of_its_element": {"Yb 5d": 0.077, "Yb 4f": 4.03, "U 6d": 0.043, "U 5f": 0.43, "Te 5s": 0.007, "Te 5p": 0.16}}, "structure": {"cell": {"a": 4.243, "b": 6.062, "c": 14.187}, "sites": [["Yb", "2a", 0, 0, 0], ["U", "2a", 0, 0, 0.2813], ["Te", "2b", 0, 0.5, 0.3462], ["Te", "2b", 0, 0.5, 0.9371], ["Te", "4d", 0, 0.2532, 0.6468]], "relaxed_in": "r²SCAN+rVV10", "starting_structure": "a guess, made by putting other elements into another crystal's structure, and relaxing or resizing it with learned potentials"}, "ground_state": {"method": "r²SCAN+rVV10", "program": "our DFT code", "energy_above_hull_meV_per_atom": 28, "magnetic_order": "antiferromagnetic"}, "notes_on_the_results": {"notes": ["Part of Yb 5d lies far down, among the s bands, which pull its lower mark down to −11.0 eV, and can pull its centre too, which comes out at −4.10 eV, so neither is given as a value.", "Part of U 6d lies far down, among the s bands, which pull its lower mark down to −10.6 eV, and can pull its centre too, which comes out at −3.34 eV, so neither is given as a value.", "Within 1.5 eV of the Fermi level the density of states, per eV and atom and averaged over about 0.1 eV, is highest (5.50) at −0.95 eV. It stays above half of that from −1.13 to −0.78 eV. Within 1.5 eV of the Fermi level it is lowest (0.16) at +0.25 eV.", "The remaining notes are on the crystal's structure and ground state.", "The ground state's moments on uranium are the spins alone, without the orbital moments that spin–orbit coupling brings. The real moments on uranium, and their order, may be quite different, and in many such metals they vanish.", "In its magnetic order, a distortion shifts atoms by up to 0.01 Å, which is averaged out in the structure that is given.", "With an open 4f shell on Yb, the crystal may really have a gap: in our tests r²SCAN left none in NaYbS₂, to which HSE06 gave 2.2 eV.", "Spin–orbit coupling takes the ground state's density of states at the Fermi level from 0.88 to 1.07 per eV per atom. So large a change may come from a sharp peak, and is then unreliable."]}, "run_times": {"this_property": ["Our DFT code, r²SCAN+rVV10 single point with density of states, with its SCF unconverged (12 atoms, 9×9×9 k-mesh, 16×16×16 k-mesh for the density of states, spin-polarised): 25 min on 16 vCPUs (Intel Xeon).", "Our DFT code, r²SCAN+rVV10 single point with density of states (12 atoms, 9×9×9 k-mesh, 16×16×16 k-mesh for the density of states, spin-polarised): 24 min on 32 vCPUs (Intel Xeon).", "Together these used 20 vCPU-hours."]}}